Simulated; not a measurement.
{"formula": "NiPS3", "space_group": "C2/m", "property": "relaxed structure and ground state", "method": {"name": "BEEF-vdW", "program": "VASP 6.6.1", "in_general": "The crystal is relaxed with density functional theory in VASP, a plane-wave PAW code, using BEEF-vdW, a nonlocal van der Waals functional that was trained on molecules, solids and surfaces, with spin. DFT starts from a learned potential's guess (PET-MAD or PET-OMat) where that lies near the starting structure, and from the starting structure too where the guess goes far. A few collinear magnetic orders are tried wherever a moment survives, and the relaxation keeps the starting symmetry unless such an order lowers it. All this is at 0 K, for perfectly ordered crystals, without zero-point energy, spin–orbit coupling or a Hubbard U. VASP gives the energies, forces and stresses, and our own optimiser moves the atoms and the cell, with the stress corrected for the finite cutoff."}, "caution": "Some of these results are doubtful; see the notes after them.", "structure": {"cell": {"a": 5.877, "b": 10.173, "c": 7.033, "beta": 106.1}, "sites": [["Ni", "4g", 0, 0.1666, 0], ["P", "4i", 0.446, 0, 0.8388], ["S", "4i", 0.2365, 0, 0.2283], ["S", "8j", 0.2459, 0.33, 0.2278]], "relaxed_in": "BEEF-vdW", "starting_structure": "a calculated one from the Materials Project", "before_relaxation": {"space_group": "C2/m", "cell": {"a": 5.82, "b": 10.084, "c": 6.896, "beta": 106.22}, "sites": [["Ni", "4g", 0, 0.1669, 0], ["P", "4i", 0.4448, 0, 0.8351], ["S", "4i", 0.2305, 0, 0.2293], ["S", "8j", 0.2492, 0.3271, 0.2292]]}}, "values": {"volume_Å3_per_atom": 20.2, "density_g_per_cm3": 3.06, "formation_energy_eV_per_atom": -0.253, "band_gap_eV": 0.88, "least_direct_gap_eV": 1.02, "magnetic_order": "antiferromagnetic", "net_spin_moment_μB_per_formula_unit": 0.0, "largest_atomic_spin_moment_μB": 1.23}, "notes_on_the_results": {"notes": ["Relaxed NiPS₃: space group C2/m, 10 atoms in the primitive cell, 20.20 Å³ per atom, 3.06 g/cm³", "Neighbours: Ni has 6 S (2 at 2.47 and 4 at 2.48 Å) [NiS₆ octahedron, angles 85 to 96°]. P has 3 S at 2.05 Å and 1 P at 2.18 Å. S1 has 1 P at 2.05 Å and 2 Ni at 2.48 Å. S2 has 1 P at 2.05 Å and 2 Ni at 2.47 and 2.48 Å. The shortest Ni–Ni distance is 3.39 Å.", "The strongest bonds, judged by their lengths, form layers, and the shortest contact between those is P–S at 4.13 Å.", "Formation energy: −0.253 eV per atom, from ferromagnetic fcc Ni (space group Fm-3m), black P (space group Cmce; measured enthalpies usually start from red P or else from white P, which lies higher) and orthorhombic S₈ (space group Fddd).", "Magnetism: antiferromagnetic, with no net moment. Spins are opposed in 1/3 of the Ni–Ni pairs at 3.39 Å. The spins form (010) layers 1.7 to 3.4 Å apart, two up and two down. The moments within atomic spheres, whose radii are about 0.4 of each atom's shortest bond and so grow with it, are Ni ±1.23, S2 ±0.08 μB.", "This is the lowest state found from 13 collinear starts. On the structure relaxed from parallel spins, rougher runs with fewer k-points give the states these energies in meV per Ni, by the share of Ni–Ni pairs that are opposed: 1/3 at 3.40 Å and 1/4 at 7.03 Å, −82; this order (1/3 at 3.40 Å and none at 7.03 Å), −81; 1/3 at 3.40 Å and all at 7.03 Å, −81; 1/3 at 3.40 Å and 3/4 at 7.03 Å, −81; all at 3.40 Å and half at 7.03 Å, −72; parallel, 0. With each relaxed and with the full k-points, this state lies 83 meV per Ni below parallel spins. The order that is lowest in the list has no final run to set against this one, so the pattern of the opposed spins is in doubt. The list leaves out further states, from −4.3 up.", "Band gap (BEEF-vdW): 0.88 eV, indirect. The least direct gap is 1.02 eV. That is in the zone of the magnetic cell, which is twice as large as the crystal's primitive cell and folds its bands."], "on_the_method": {"caveats": ["The order that is lowest in the list has no final run to set against this one, so the pattern of the opposed spins is in doubt."]}}, "run_times": {"this_calculation": ["VASP, BEEF-vdW single point, 7 runs (10 atoms): from 41 s (48 k-points, light settings) to 3.6 min (128 k-points, spin-polarised) on 16 vCPUs, summing to 12 min.", "VASP, BEEF-vdW single point, 10 runs (20 atoms, spin-polarised, light settings): from 1.8 min (24 k-points) to 5.9 min (32 k-points) on 32 vCPUs (AMD EPYC), summing to 31 min.", "The learned potential PET-OMat, finite-difference Hessian to precondition DFT's relaxation, 4 runs: from 8 s to 13 s (both of those: 10 atoms) on 4 vCPUs (AMD EPYC), summing to 39 s.", "VASP, BEEF-vdW relaxation, 2 runs (10 atoms, spin-polarised): 7.5 min (100 k-points, 3 steps) and 9.2 min (48 k-points, 5 steps) on 16 vCPUs (AMD EPYC).", "VASP, BEEF-vdW relaxation, 2 runs (20 atoms, spin-polarised, 5 steps): 8.9 min (24 k-points) and 19 min (48 k-points) on 32 vCPUs (AMD EPYC).", "VASP, BEEF-vdW single point with band energies (20 atoms, 48 k-points, bands at 188 k-points, spin-polarised): 26 min on 32 vCPUs (AMD EPYC).", "Together these used 53 vCPU-hours."]}}